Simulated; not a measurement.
{"formula": "CsTa3O6(SeO3)2", "space_group": "P-3m1", "property": "band gap under pressure", "method": {"name": "r²SCAN, from cells of slightly less and more volume with the shape and atoms relaxed, at 0 K", "program": "dft", "known_error": "In our tests of r²SCAN on nine mostly stiff crystals without moments, the gap's dE/d ln V was on average 1.0 eV from the measured one and its dE/dP 7 meV per GPa, though a soft crystal's error per GPa can be many times that."}, "notes": ["The slopes leave out spin–orbit coupling, which can change them.", "The remaining notes are on the crystal's structure and ground state.", "In a wide-gap oxide of Ti, V, Nb, Ta, Mo or W, the gap in r²SCAN is typically 0 to 15% below the measured edge of absorption, by our tests."], "caution": "Some of these results are doubtful; see the notes after them.", "values": {"gap_slope_with_pressure_meV_per_GPa": 17.6, "gap_slope_with_log_volume_eV": -0.63, "least_direct_gap_slope_with_log_volume_eV": -0.63, "hydrostatic_bulk_modulus_GPa": 35.7}, "structure": {"cell": {"a": 5.549, "c": 10.662}, "sites": [["Cs", "1a", 0, 0, 0], ["Ta", "1b", 0, 0, 0.5], ["Ta", "2d", "1/3", "2/3", 0.3016], ["Se", "2d", "1/3", "2/3", 0.7501], ["O", "6i", 0.1658, 0.8342, 0.3918], ["O", "6i", 0.4925, 0.5075, 0.8233]], "relaxed_in": "r²SCAN", "starting_structure": "a measured one from the Crystallography Open Database"}, "ground_state": {"method": "r²SCAN", "program": "dft", "energy_above_hull_meV_per_atom": 0, "band_gap_eV": 3.16, "band_gap_with_spin_orbit_eV": 3.08, "magnetic_order": "none"}, "notes_on_the_results": {"notes": ["With 2% less and more volume (steps of 0.02 in ln V), and the shape and atoms relaxed, the pressure changes by +0.76 and −0.67 GPa, which is a bulk modulus of 35.7 GPa. Each 1% of volume changes a by 0.05% and c by 0.89%.", "The r²SCAN gap changes by +13 meV when squeezed and by −12 meV when stretched, so dE/d ln V is −0.63 eV and dE/dP is 17.6 meV per GPa.", "The gap stays direct, so the least direct gap has nearly the same slope.", "A slope of under 1 eV in the volume is within the method's error, so even its sign is unsure."]}, "run_times": {"this_property": ["r²SCAN relaxation in a fixed cell, 5 runs (18 atoms, 196 k-points): from 9 s (1 step) to 29 s (6 steps) on 16 vCPUs (AMD EPYC), summing to 92 s.", "r²SCAN single point with band energies, 3 runs (18 atoms, bands at 37 k-points): from 12 s (48 k-points) to 12 s (36 k-points) on 4 vCPUs (AMD EPYC), summing to 36 s.", "Together these used 27 vCPU-minutes."]}}